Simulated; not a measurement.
{"formula": "Dy2O3", "space_group": "C2/m", "property": "surface energy and band edges", "of": {"face": "(1 0 0)", "terminations": ["DyO, with O at 0.42 Å beneath it as cut", "O, with Dy at 0.10 Å beneath it as cut"]}, "method": {"name": "r²SCAN on a slab, with HSE06 for the band edges that are marked so", "program": "our DFT code", "known_error": "In our tests on ten faces, ionisation energies were on average 0.4 eV off in HSE06 and 0.8 in r²SCAN, and up to 1.1 and 1.7 too low (MgO), and seven faces' affinities 0.3 and 0.4 eV off on average, and up to 0.9 and 1.2; the surface energy is untested."}, "notes": ["The band edges are the crystal's own, and leave out the face's states in the gap, which either side may hold.", "The cut breaks 16.7 Dy–O (2.19 to 2.71 Å) bonds per nm², for the two new faces together.", "The slab's two sides differ, so its energy and stress are their means, and any pair of numbers is in the order of the terminations.", "The band edges leave out the 4f levels of Dy, which may really lie in the gap and set the ionisation energy or the affinity.", "The slab is bare and stoichiometric. A learned potential (PET-OMat) chose its cut and starting positions, from which r²SCAN relaxed it, with its middle held. A reconstruction may have been missed.", "The remaining notes are on the crystal's structure and ground state.", "Dy is calculated as trivalent, with its 4f electrons held in the core, so their moment and levels are left out. Its PAW file is pslibrary's, regenerated with an added f projector that was set by agreement with VASP.", "The gap in r²SCAN is usually too narrow, but the 4f levels that are left out, above all Pr's and Tb's, can really lie inside a wide gap, and make the real one narrower still."], "caution": "Some of these results are doubtful; see the notes after them.", "structure": {"cell": {"a": 13.91, "b": 3.486, "c": 8.596, "beta": 100.07}, "sites": [["Dy", "4i", 0.135, 0, 0.487], ["Dy", "4i", 0.1907, 0, 0.1373], ["Dy", "4i", 0.4669, 0, 0.1869], ["O", "2a", 0, 0, 0], ["O", "4i", 0.0287, 0, 0.6564], ["O", "4i", 0.2941, 0, 0.3764], ["O", "4i", 0.3251, 0, 0.0299], ["O", "4i", 0.3721, 0, 0.7175]], "relaxed_in": "r²SCAN", "starting_structure": "a calculated one from the Open Quantum Materials Database", "slab": {"atoms": 45, "thickness_A": 20.5, "surface_cell": {"a": 3.49, "b": 8.6, "gamma": 90.0}}}, "values": {"mean_surface_energy_J_per_m2": 1.35, "ionisation_energy_eV": [4.71, 5.61], "electron_affinity_eV": [0.15, 1.06], "ionisation_energy_hse06_eV": [5.3, 6.26], "electron_affinity_hse06_eV": [-0.26, 0.7], "filled_surface_states_above_valence_top_eV": 0.23, "empty_surface_states_below_conduction_bottom_eV": 0.92, "mean_tensile_surface_stress_averaged_over_directions_N_per_m": 0.9, "outer_atoms_move_out_from_slab_middle_A": [{"Dy": -0.13, "O": -0.06}, {"O": 0.06}]}, "ground_state": {"method": "r²SCAN", "program": "our DFT code", "energy_above_hull_meV_per_atom": 27, "magnetic_order_without_4f_moments": "none"}, "notes_on_the_results": {"notes": ["The lowest of the face's empty states lies only 1.07 eV under the lower of the two vacuum levels. If it's on that side, it may reach well outside the face.", "Another cut of this face gives 1.3 J/m².", "The remaining notes are on the crystal's structure and ground state.", "The crystal lies 27 meV per atom above another structure of this formula, one from the Materials Project in space group Ia-3."]}, "run_times": {"this_property": ["The learned potential PET-OMat, first guess at the structure, which DFT may not use (15 atoms): 13 s on 4 vCPUs (AMD EPYC).", "The learned potential PET-OMat, screening and relaxations of candidate slabs, 3 runs (at most 128 atoms): from 46 s (1 face) to 7.8 min (15 faces) on 16 vCPUs, summing to 10 min.", "Our DFT code, r²SCAN relaxation in a fixed cell (30 atoms, 10 k-points, cell with vacuum, 5 steps): 37 s on 4 vCPUs (Intel Xeon 6975P-C).", "Our DFT code, r²SCAN relaxation in a fixed cell, 7 runs (cell with vacuum): from 20 s (30 atoms, 10 k-points, 6 steps) to 1.7 min (135 atoms, 4 k-points, 6 steps) on 16 vCPUs (AMD EPYC), summing to 4.7 min.", "Our DFT code, r²SCAN single point, 7 runs: from 4 s (15 atoms, 60 k-points) to 52 s (30 atoms, 18 k-points, cell with vacuum) on 4 vCPUs, summing to 2.8 min.", "Our DFT code, r²SCAN single point, 10 runs: from 7 s (30 atoms, 36 k-points) to 54 s (135 atoms, 6 k-points, cell with vacuum) on 16 vCPUs (AMD EPYC), summing to 3.9 min.", "Our DFT code, r²SCAN single point with band energies, 4 runs (cell with vacuum): from 30 s (45 atoms, 18 k-points, bands at 28 k-points) to 2.5 min (135 atoms, 6 k-points, bands at 17 k-points) on 16 vCPUs (AMD EPYC), summing to 4.7 min.", "Our DFT code, r²SCAN single point with band energies, 2 runs (15 atoms, 36 k-points, bands at 1 k-point): 4 to 5 s each on 4 vCPUs (AMD EPYC).", "Our DFT code, HSE06 single point with band energies (15 atoms, 36 k-points, bands at 4 k-points): 81 s on 16 vCPUs (AMD EPYC).", "Our DFT code, HSE06 single point, 4 runs (cell with vacuum): from 4.4 min (30 atoms, 8 k-points) to 51 min (60 atoms, 4 k-points) on 16 vCPUs (AMD EPYC), summing to 1.8 h.", "Together these used 36 vCPU-hours.", "These runs were for 4 cuts of its faces together."]}}